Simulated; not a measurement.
{"formula": "Mg2As2O7", "space_group": "C2/m", "property": "point defect", "of": {"defect": "Mg vacancy"}, "method": {"name": "r²SCAN supercell at one k-point, searched from several starting structures in PBEsol, corrected for its size, and set against HSE06's band edges", "program": "VASP 6.6.1, with our DFT code for the band edges and the permittivity, and pydefect 0.10.1 for the correction", "known_error": "This sort of defect wasn't checked systematically, but donors' levels deeper than 0.1 eV were 0.4 eV from measured ones on average, and anion vacancies' 0.6 eV; formation energies were 0.5 eV off for Schottky and Frenkel pairs, nearly all in halides, and a like calculation of neutral oxygen vacancies was 0.8 eV off."}, "notes": ["Each charge's spin was chosen at a k-point that splits degenerate levels, and in PBEsol unless another came close there, so a higher one may be the true one. Only the nearest neighbours are listed, so longer bonds may be left out.", "The remaining notes are on the crystal's structure and ground state.", "The gap in r²SCAN is typically 20 to 30% too narrow, by our tests."], "caution": "Some of these results are doubtful; see the notes after them.", "structure": {"cell": {"a": 6.564, "b": 8.528, "c": 4.773, "beta": 103.41}, "sites": [["Mg", "4g", 0, 0.3109, 0], ["As", "4i", 0.2344, 0, 0.4014], ["O", "2c", 0, 0, 0.5], ["O", "4i", 0.4025, 0, 0.7255], ["O", "8j", 0.2338, 0.1639, 0.2093]], "relaxed_in": "r²SCAN", "starting_structure": "a measured one from the Crystallography Open Database"}, "values": {"stable_charges": null, "transition_levels": null, "formation_energy_with_fermi_level_at_valence_band_top_eV": null, "formation_energy_with_fermi_level_in_mid_gap_eV": null}, "ground_state": {"method": "r²SCAN", "program": "our DFT code", "energy_above_hull_meV_per_atom": 0, "magnetic_order": "none"}, "notes_on_the_results": {"notes": ["By its imaginary polar vibration the perfect crystal would distort at 0 K, and these numbers are for the undistorted form.", "Charges from +2 to −2 were calculated, in a supercell of 66 atoms whose images lie 9.5 Å apart. There, at one mean-value k-point, away from Γ, VASP relaxed 28 defect structures with PBEsol, and then, with r²SCAN, the best at each charge that the defect held. A relaxation stops, often at its first step in the second functional, once it is predicted to gain under 4 meV more in the first or 8 meV in the second, and that gain is counted. One that runs out of steps may have up to 50 meV left. The size correction (after Kumagai and Oba) uses a static permittivity taken as 11 to 110 by axis. In our DFT code's perturbation theory with r²SCAN a polar vibration is imaginary, at 83i cm⁻¹, so the crystal has no static permittivity of its own, and that vibration is taken as real and very soft.", "The band edges are HSE06's, by our DFT code, 5.5 eV apart. Aligned by the mean electrostatic potential, HSE06's valence-band top lies 0.84 eV below r²SCAN's, and its conduction-band bottom 0.41 eV above r²SCAN's, whose gap is 4.28 eV with the supercell's settings. Unless it is said below, a deep level stays put while those edges move, so its depth changes by that edge's shift.", "The defect's levels aren't settled, since at a charge of +2, +1, 0 and −2 the whole cell rearranged. Started from the same rearrangement, the perfect supercell gains nothing that matters in PBEsol, so the rearrangement is the defect's own, and reaches too far for this cell.", "The study goes on without counting those runs of the defect, so none of the numbers below is settled. That leaves no calculated state at a charge of +1 and −2, though one there may be stable. It may lie far lower, so any formation energy below may be far too high, and any charge beyond those that were calculated is a guess. Started from the distortion around one of the defect's states, the perfect supercell falls by 0.10 eV in PBEsol, and each state's energy may hold a gain of that kind. As the Fermi level rises through the gap, the defect's charge goes from +2 to 0. (+2/0) isn't settled: at a charge of +1, a state that holds its electron may be missing. Whatever that state's energy, the charges +2 and 0 cross 1.42 eV above the valence-band top and 4.10 eV below the conduction-band bottom. The charge of 0 may not be stable at all, since the state at a charge of +1 may lie lower.", "At a charge of 0, one O atom nearby moves 1.4 Å, and then has 1 O at 1.46 Å, while 2 other O atoms move 0.7 to 0.8 Å. At a charge of +2, with two unpaired electrons and 80% of the atoms' spin on three O, one O atom nearby moves 2.0 Å, into the empty site, and then has 1 O at 1.32 Å.", "Formation energy, not settled: 5.40 eV with the Fermi level in mid-gap (2.56 eV at the valence-band top and 5.40 eV at the conduction-band bottom), under the conditions of growth that favour the defect most, with a chemical potential, counted from the element at 0 K, of −5.48 eV for Mg, in equilibrium with O₂ gas at 1000 K and 1 bar and solid MgAs₂O₆ (structure by analogy). Under the conditions that favour it least, it costs 0.56 eV more.", "At a charge of +2, 0 and −2 at least one starting structure didn't settle, or rearranged the whole cell, and is left out. At a charge of 0 or above, the vacancy's holes can bond the anions around it in many ways. So further starting structures brought those anions together, or moved one towards the empty site. The most promising new structures, if any, were also relaxed in r²SCAN, and count where it finds them clearly lower. A still lower one isn't ruled out.", "These further numbers aren't settled. States at a charge of +2, +1, 0 and −2 aren't counted, since the whole cell rearranged. If they are counted, then by r²SCAN's own states, at +2, +1, 0 and −2, (+2/0) lies 1.20 eV above the valence-band top, (0/−2) lies 1.31 eV above the valence-band top, the metastable (+2/+1) lies 1.62 eV above the valence-band top and the uncounted state at a charge of +1 misses being stable by 0.41 eV. The formation energy in mid-gap is then 1.78 eV, under the conditions of growth that favour the defect most."]}, "run_times": {"this_property": ["Our DFT code, r²SCAN single point (11 atoms, 80 k-points): 8 s on 4 vCPUs (AMD EPYC).", "Our DFT code, HSE06 single point with band energies (11 atoms, 48 k-points, bands at 1 k-point): 36 s on 16 vCPUs (AMD EPYC).", "Our DFT code, r²SCAN single point with band energies (11 atoms, 144 k-points, bands at 4 k-points): 10 s on 4 vCPUs (AMD EPYC).", "Our DFT code, r²SCAN DFPT Γ-point phonons, permittivity and Born charges with their ground state (11 atoms, 80 k-points, further k-points of its own for the field's response): 18 s on 16 vCPUs (AMD EPYC).", "pydefect, finite-size charge corrections, 22 runs: 2 to 3 s each on 4 vCPUs (AMD EPYC), summing to 62 s.", "Its runs, timed or not, include those on the perfect crystal, and any on an element, but not those behind its hull of competing phases."]}}